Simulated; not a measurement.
{"formula": "Y2Ni4IrAs3", "space_group": "P-4m2", "property": "plasma frequency and Fermi velocity", "method": {"name": "r²SCAN", "program": "The DFT code and BoltzTraP2 26.3.1", "known_error": "In our tests on 28 metals, its plasma frequencies missed the measured ones by 13% in the median and were mostly too high, most of all in the magnets Fe and FeSn, at 1.7 and 2.6 times the measured."}, "notes": ["BoltzTraP2 interpolated the bands from 315 irreducible k-points. The sums over the Fermi surface are at 300 K, without spin–orbit coupling. The plasma frequency is Drude's, unscreened. All electrons are taken to have one mean free path λ, which isn't calculated. Correlations that make electrons heavier are left out."], "structure": {"cell": {"a": 3.964, "c": 9.977}, "sites": [["Y", "2g", 0, 0.5, 0.2478], ["Ni", "1a", 0, 0, 0], ["Ni", "1b", 0.5, 0.5, 0], ["Ni", "2g", 0, 0.5, 0.643], ["Ir", "1c", 0.5, 0.5, 0.5], ["As", "1d", 0, 0, 0.5], ["As", "2g", 0, 0.5, 0.8712]], "relaxed_in": "r²SCAN", "starting_structure": "a calculated one from the Alexandria database"}, "values": {"plasma_frequency_eV": 3.33, "rms_fermi_velocity_1e5_m_per_s": 2.92, "resistivity_times_mean_free_path_1e-16_ohm_m2": 14.5, "lowest_plasma_frequency_eV": 1.31, "highest_plasma_frequency_eV": 3.97, "resistivity_times_mean_free_path_along_best_axis_1e-16_ohm_m2": 10.6, "resistivity_times_mean_free_path_along_worst_axis_1e-16_ohm_m2": 58.0}, "ground_state": {"method": "r²SCAN", "program": "dft", "energy_above_hull_meV_per_atom": 113, "magnetic_order": "none"}, "notes_on_the_results": {"notes": ["The plasma frequency is 3.97 eV in the ab plane and 1.31 along c, with a root mean square of 3.33. On their own k-mesh, these sums have 0.78 states per eV and atom at the Fermi level.", "The resistivity times λ is 10.6 × 10⁻¹⁶ Ω m² in the ab plane and 58.0 along c, with a harmonic mean of 14.5."]}, "run_times": {"this_property": ["r²SCAN single point with band energies (10 atoms, 294 k-points, bands at 56 k-points): 33 s on 4 vCPUs (Intel Xeon).", "r²SCAN single point with band energies, 4 runs (10 atoms, 294 k-points): from 20 s (bands at 140 k-points) to 56 s (bands at 320 k-points) on 16 vCPUs (Intel Xeon), summing to 2.2 min.", "BoltzTraP2, band interpolation and Boltzmann transport, 3 runs (10 atoms, 8 bands): from 4 s (140 irreducible k-points) to 5 s (315 irreducible k-points) on 4 vCPUs (Intel Xeon), summing to 14 s.", "Together these used 38 vCPU-minutes."]}}